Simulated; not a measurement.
{"material": "P6₃/mmc Cr₂AlC(0001) on I4₁/amd YSi₂(001)", "family": "joints between two conductors", "design": {"substrate": "YSi2", "film": "Cr2AlC", "fit": 1}, "method": "One abrupt interface between two stoichiometric slabs in vacuum, at 0 K, with the film strained to the substrate. Indices are on the axes of each space group's standard setting. Each crystal was relaxed beforehand in r²SCAN+rVV10 in VASP. The learned potential PET-MAD ranked its faces and endings, and with D3 chose the arrangement, and but for magnetic metals and some other magnets set the film's thinning and inner displacements and each slab's far face, which DFT holds as they are. r²SCAN+rVV10 in our DFT code (PAW, 480 eV, dipole correction) relaxed up to 6 Å on each side of the interface, and the same atoms of each slab alone, for up to three pairs of endings. The values are those of the pair with the highest work of separation less the cost of its two cuts, which is the potential's less what the bare slabs gain in DFT.", "check_against_measurements": {"summary": "The works were compared with published values for 30 pairs. The 6 pairs of solid elements, whose values rest on estimated surface energies, were 0.27 J/m² off (root mean square), but the 24 of a metal on a carbide, nitride or boride, mostly measured as liquid drops and then raised by 28% (the median by which the solid metals' calculated surface energies exceed their liquids' measured surface tensions), were 1.3 J/m² too high on average, and their differences hardly beat predicting none (1.15 against 1.26 J/m²). The work functions of 41 faces, nearly all of elements, were 0.31 eV off, and 0.11 eV too low on average. Works between other compounds, and the distance, are unchecked. About a fifth of the library was added after this comparison: most of its magnets, ordered alloys and semimetals, every crystal of over 24 atoms, and those with Pr, Nd or a noble gas.", "properties": {"work of separation": {"bar": "missed, with an error in a change of 1.18 J/m², against a bar of 0.45 and 1.44 for predicting no change", "least_change_taken_as_resolved": "1.45 J/m²"}, "contact potential": {"bar": "missed, with an error in a change of 0.41 eV, against a bar of 0.30 and 0.82 for predicting no change", "least_change_taken_as_resolved": "0.45 eV"}}}, "warnings": ["Cr₂AlC is taken to have no magnetic order, and so has no spin here, whether or not r²SCAN would give it a moment.", "Nothing tests how far the two crystals would react in time, or whether this interface could be grown. Other faces, endings or oxygen contents can give very different values."], "substrate": {"formula": "YSi2", "space_group": "I4_1/amd", "lattice_lengths_A": [3.953, 3.953, 14.593], "face": "(001)", "cells_in_the_ending": 1, "outer_planes_before_relaxing": "Si, Y at 1.2 Å, Si at 2.4 Å", "on_the_relaxed_bare_face": "each element's outermost atom lies at a depth of 0.0 Å for Si and 1.1 Å for Y", "bare_work_function_eV": 4.51}, "film": {"formula": "Cr2AlC", "space_group": "P6_3/mmc", "lattice_lengths_A": [2.824, 2.824, 12.603], "face": "(0001)", "cells_in_the_ending": 1, "outer_planes_before_relaxing": "Cr, C at 1.1 Å, Cr at 2.1 Å", "on_the_relaxed_bare_face": "each element's outermost atom lies at a depth of 0.0 Å for Cr, 1.0 Å for C and 4.2 Å for Al", "note": "The lattice lengths are the unstrained crystal's, and the bare levels the strained film's.", "bare_work_function_eV": 4.75}, "fit": "16 cells of Cr₂AlC(0001) on 7 of YSi₂(001), with [11-20] along [1-10], in 109.4 Å² and 212 atoms; the film is strained by +0.0% and −1.0% in the plane and +0.1% along its normal", "values": {"work_of_separation_J_per_m2": 4.02, "shortest_distance_across_A": 2.25, "contact_potential_eV": 0.23}, "standard_errors": {}, "definitions": {"work_of_separation_J_per_m2": "The energy to part the interface into two relaxed slabs, with the film still strained.", "shortest_distance_across_A": "The shortest distance between an atom of the substrate and one of the film.", "contact_potential_eV": "The film's work function less the substrate's, on the bare faces that join."}, "search": ["the learned potential PET-MAD, with D3's dispersion, relaxed 32 placings of 2 pairs of endings, and has a work of separation of 3.94 J/m² for this one", "YSi₂ ends, before relaxing and in one cell of its face, in Si, Y at 1.2 Å, Si at 2.4 Å", "Cr₂AlC ends, before relaxing and in one cell of its face, in Cr, C at 1.1 Å, Cr at 2.1 Å"], "other_endings": [], "bonding": "shortest distance across 2.25 Å (Cr–Si, the film's atom first); contacts within 1.17 times their covalent radii and 0.7 Å of both atoms' shortest: Cr–Si 19.2 per nm² at 2.25–2.68 Å, Cr–Y 3.7 per nm² at 3.06–3.20 Å", "structure": {"cell_A": [[3.953, 3.953, 0.0], [-15.811, 11.858, 0.0], [0.0, 0.0, 40.32]], "symbols": "Si Y Si Si Y Si Si Y Si Si Y Si Si Y Si Si Y Si Si Y Si Si Y Si Si Y Si Si Y Si Si Y Si Si Y Si Si Y Si Si Y Si Si Y Si Si Y Si Si Y Si Si Y Si Si Y Si Si Y Si Si Y Si Si Y Si Si Y Si Si Y Si Si Y Si Si Y Si Si Y Si Si Y Si Al Cr C Cr Al Cr C Cr Al Cr C Cr Al Cr C Cr Al Cr C Cr Al Cr C Cr Al Cr C Cr Al Cr C Cr Al Cr C Cr Al Cr C Cr Al Cr C Cr Al Cr C Cr Al Cr C Cr Al Cr C Cr Al Cr C Cr Al Cr C Cr Al Cr C Cr Al Cr C Cr Al Cr C Cr Al Cr C Cr Al Cr C Cr Al Cr C Cr Al Cr C Cr Al Cr C Cr Al Cr C Cr Al Cr C Cr Al Cr C Cr Al Cr C Cr Al Cr C Cr Al Cr C Cr Al Cr C Cr Al Cr C Cr", "substrate_atoms": 84, "positions_from_the_learned_potential_A": [[-9.88, 11.85, 7.45], [-11.85, 13.83, 8.55], [-9.88, 11.85, 9.74], [-9.88, 13.83, 10.99], [-11.86, 11.86, 12.18], [-9.88, 13.83, 13.3], [-11.86, 13.83, 14.55], [-9.9, 11.85, 15.69], [-11.87, 13.81, 16.91], [-11.8, 11.87, 18.16], [-9.77, 13.99, 19.37], [-11.36, 11.89, 20.45], [-5.93, 7.9, 7.45], [-7.9, 9.88, 8.55], [-5.93, 7.9, 9.74], [-5.93, 9.88, 10.99], [-7.91, 7.9, 12.18], [-5.93, 9.88, 13.3], [-7.91, 9.88, 14.55], [-5.92, 7.91, 15.66], [-7.9, 9.85, 16.86], [-7.85, 7.9, 18.07], [-5.83, 9.88, 19.21], [-7.74, 7.95, 20.36], [-9.88, 7.9, 7.45], [-11.85, 9.88, 8.55], [-9.88, 7.9, 9.74], [-9.88, 9.88, 10.99], [-7.91, 11.86, 12.18], [-9.88, 9.88, 13.3], [-11.86, 9.88, 14.55], [-9.9, 7.91, 15.71], [-11.87, 9.87, 16.92], [-8.04, 11.79, 18.11], [-9.94, 9.59, 19.22], [-8.06, 11.44, 20.38], [-1.97, 3.95, 7.45], [-3.95, 5.93, 8.55], [-1.97, 3.95, 9.74], [-1.97, 5.93, 10.99], [-3.95, 3.95, 12.18], [-1.98, 5.93, 13.3], [-3.95, 5.93, 14.55], [-1.96, 3.96, 15.71], [-3.94, 5.97, 16.85], [-3.97, 4.01, 18.06], [-1.98, 6.03, 19.19], [-4.04, 4.21, 20.35], [-1.97, 7.9, 7.45], [-7.9, 5.93, 8.55], [-1.97, 7.9, 9.74], [-5.93, 5.93, 10.99], [-3.95, 7.9, 12.18], [-5.93, 5.93, 13.3], [-7.91, 5.93, 14.55], [-1.96, 7.92, 15.67], [-7.88, 5.94, 16.85], [-3.93, 7.94, 18.05], [-5.91, 5.99, 19.18], [-3.85, 7.94, 20.34], [-13.83, 11.85, 7.45], [0.0, 1.97, 8.55], [-13.83, 11.85, 9.74], [-13.83, 13.83, 10.99], [-11.86, 15.81, 12.18], [1.98, 1.98, 13.3], [0.0, 1.98, 14.55], [-13.85, 11.85, 15.73], [-0.02, 1.94, 16.93], [3.78, 3.88, 18.17], [-14.06, 13.59, 19.38], [3.35, 3.82, 20.45], [1.98, 3.95, 7.45], [0.0, 5.93, 8.55], [1.98, 3.95, 9.74], [-1.97, 1.97, 10.99], [-0.0, 3.95, 12.18], [-1.98, 1.98, 13.3], [0.0, 5.93, 14.55], [1.97, 3.94, 15.69], [0.02, 5.97, 16.88], [0.06, 3.99, 18.09], [-2.01, 2.22, 19.26], [0.04, 4.26, 20.38], [-10.99, 11.79, 32.87], [-12.55, 11.37, 30.69], [-12.14, 12.94, 29.62], [-10.99, 11.79, 28.54], [-12.54, 11.38, 26.47], [-10.98, 11.81, 24.39], [-12.15, 12.96, 23.35], [-12.6, 11.4, 22.27], [-8.27, 11.05, 32.87], [-9.83, 10.63, 30.69], [-9.42, 12.2, 29.62], [-8.27, 11.05, 28.54], [-9.83, 10.64, 26.45], [-8.29, 11.05, 24.32], [-9.44, 12.24, 23.27], [-9.87, 10.76, 22.11], [-12.96, 9.81, 32.87], [-10.57, 13.35, 30.69], [-14.11, 10.96, 29.62], [-12.96, 9.81, 28.54], [-10.57, 13.36, 26.47], [-12.96, 9.82, 24.39], [-14.13, 10.96, 23.37], [-10.63, 13.36, 22.24], [-10.24, 9.07, 32.87], [-7.85, 12.61, 30.69], [-11.4, 10.22, 29.62], [-10.24, 9.07, 28.54], [-7.85, 12.61, 26.44], [-10.24, 9.1, 24.32], [-11.39, 10.29, 23.3], [-7.87, 12.69, 22.24], [-7.53, 8.33, 32.87], [-9.09, 7.92, 30.69], [-8.68, 9.48, 29.62], [-7.53, 8.33, 28.54], [-9.09, 7.92, 26.42], [-7.55, 8.36, 24.28], [-8.72, 9.51, 23.18], [-9.16, 7.92, 22.16], [-4.81, 7.59, 32.87], [-6.37, 7.17, 30.69], [-5.96, 8.74, 29.62], [-4.81, 7.59, 28.54], [-6.38, 7.18, 26.4], [-4.82, 7.57, 24.25], [-5.98, 8.77, 23.18], [-6.39, 7.22, 22.12], [-2.09, 6.85, 32.87], [-3.65, 6.43, 30.69], [-3.24, 8.0, 29.62], [-2.09, 6.85, 28.54], [-3.67, 6.44, 26.4], [-2.1, 6.84, 24.25], [-3.27, 7.97, 23.2], [-3.66, 6.35, 22.04], [-5.55, 10.31, 32.87], [-7.11, 9.89, 30.69], [-6.7, 11.46, 29.62], [-5.55, 10.31, 28.54], [-7.12, 9.9, 26.42], [-5.58, 10.31, 24.29], [-6.75, 11.47, 23.25], [-7.2, 9.91, 22.07], [-6.79, 5.61, 32.87], [-4.4, 9.15, 30.69], [-7.94, 6.76, 29.62], [-6.79, 5.61, 28.54], [-4.4, 9.15, 26.4], [-6.77, 5.6, 24.26], [-7.94, 6.8, 23.24], [-4.4, 9.2, 22.16], [-4.07, 4.87, 32.87], [-5.63, 4.46, 30.69], [-5.22, 6.02, 29.62], [-4.07, 4.87, 28.54], [-5.64, 4.46, 26.4], [-4.08, 4.87, 24.25], [-5.23, 5.98, 23.13], [-5.68, 4.38, 22.04], [-1.35, 4.13, 32.87], [-2.91, 3.72, 30.69], [-2.5, 5.28, 29.62], [-1.35, 4.13, 28.54], [-2.92, 3.73, 26.42], [-1.35, 4.12, 24.32], [-2.47, 5.26, 23.17], [-2.85, 3.67, 22.18], [1.37, 3.39, 32.87], [-0.2, 2.97, 30.69], [0.21, 4.54, 29.62], [1.37, 3.39, 28.54], [-0.21, 2.99, 26.45], [1.38, 3.41, 24.38], [0.23, 4.52, 23.29], [-0.15, 2.93, 22.22], [0.63, 6.11, 32.87], [-0.94, 5.69, 30.69], [-0.53, 7.26, 29.62], [0.63, 6.11, 28.54], [-0.95, 5.7, 26.42], [0.64, 6.11, 24.32], [-0.51, 7.25, 23.21], [-0.84, 5.66, 22.13], [-0.61, 1.41, 32.87], [1.78, 4.95, 30.69], [-1.76, 2.57, 29.62], [-0.61, 1.41, 28.54], [1.77, 4.97, 26.46], [-0.59, 1.42, 24.37], [-1.73, 2.51, 23.25], [1.81, 4.87, 22.14], [-13.7, 12.53, 32.87], [-15.27, 12.12, 30.69], [0.96, 1.82, 29.62], [-13.7, 12.53, 28.54], [-15.27, 12.13, 26.48], [-13.69, 12.55, 24.42], [1.01, 1.84, 23.32], [-15.2, 12.13, 22.29], [-11.73, 14.51, 32.87], [-13.29, 14.09, 30.69], [2.93, 3.8, 29.62], [-11.73, 14.51, 28.54], [-13.3, 14.11, 26.48], [-11.72, 14.52, 24.43], [2.96, 3.82, 23.34], [-13.22, 14.15, 22.24]], "relaxed_positions_A": [[-9.88, 11.85, 7.45], [-11.85, 13.83, 8.55], [-9.88, 11.85, 9.74], [-9.88, 13.83, 10.99], [-11.86, 11.86, 12.18], [-9.88, 13.83, 13.3], [-11.86, 13.83, 14.55], [-9.9, 11.85, 15.72], [-11.89, 13.79, 16.92], [-11.81, 11.85, 18.19], [-9.77, 13.95, 19.38], [-11.36, 11.88, 20.49], [-5.93, 7.9, 7.45], [-7.9, 9.88, 8.55], [-5.93, 7.9, 9.74], [-5.93, 9.88, 10.99], [-7.91, 7.9, 12.18], [-5.93, 9.88, 13.3], [-7.91, 9.88, 14.55], [-5.92, 7.92, 15.68], [-7.91, 9.87, 16.86], [-7.84, 7.94, 18.09], [-5.8, 9.9, 19.23], [-7.7, 8.04, 20.41], [-9.88, 7.9, 7.45], [-11.85, 9.88, 8.55], [-9.88, 7.9, 9.74], [-9.88, 9.88, 10.99], [-7.91, 11.86, 12.18], [-9.88, 9.88, 13.3], [-11.86, 9.88, 14.55], [-9.89, 7.91, 15.73], [-11.88, 9.85, 16.95], [-8.01, 11.79, 18.15], [-9.96, 9.61, 19.23], [-8.1, 11.38, 20.44], [-1.97, 3.95, 7.45], [-3.95, 5.93, 8.55], [-1.97, 3.95, 9.74], [-1.97, 5.93, 10.99], [-3.95, 3.95, 12.18], [-1.98, 5.93, 13.3], [-3.95, 5.93, 14.55], [-1.96, 3.96, 15.73], [-3.91, 6.0, 16.87], [-3.92, 4.03, 18.07], [-1.94, 6.06, 19.18], [-4.0, 4.32, 20.37], [-1.97, 7.9, 7.45], [-7.9, 5.93, 8.55], [-1.97, 7.9, 9.74], [-5.93, 5.93, 10.99], [-3.95, 7.9, 12.18], [-5.93, 5.93, 13.3], [-7.91, 5.93, 14.55], [-1.94, 7.93, 15.7], [-7.87, 5.98, 16.86], [-3.89, 7.98, 18.07], [-5.86, 6.05, 19.16], [-3.75, 7.99, 20.38], [-13.83, 11.85, 7.45], [0.0, 1.97, 8.55], [-13.83, 11.85, 9.74], [-13.83, 13.83, 10.99], [-11.86, 15.81, 12.18], [1.98, 1.98, 13.3], [0.0, 1.98, 14.55], [-13.86, 11.84, 15.76], [-0.03, 1.93, 16.98], [3.78, 3.86, 18.19], [-14.07, 13.57, 19.4], [3.33, 3.77, 20.49], [1.98, 3.95, 7.45], [0.0, 5.93, 8.55], [1.98, 3.95, 9.74], [-1.97, 1.97, 10.99], [0.0, 3.95, 12.18], [-1.98, 1.98, 13.3], [0.0, 5.93, 14.55], [1.97, 3.95, 15.71], [0.04, 5.98, 16.89], [0.07, 3.99, 18.11], [-1.98, 2.22, 19.29], [0.07, 4.27, 20.42], [-11.0, 11.78, 32.85], [-12.56, 11.36, 30.67], [-12.15, 12.93, 29.61], [-11.0, 11.78, 28.52], [-12.56, 11.37, 26.47], [-10.99, 11.79, 24.42], [-12.15, 12.94, 23.37], [-12.59, 11.39, 22.32], [-8.28, 11.04, 32.85], [-9.84, 10.62, 30.67], [-9.43, 12.19, 29.61], [-8.28, 11.04, 28.52], [-9.84, 10.62, 26.45], [-8.29, 11.03, 24.35], [-9.44, 12.22, 23.3], [-9.87, 10.73, 22.17], [-12.97, 9.8, 32.85], [-10.58, 13.34, 30.67], [-14.12, 10.96, 29.61], [-12.97, 9.8, 28.52], [-10.58, 13.35, 26.48], [-12.96, 9.8, 24.4], [-14.14, 10.95, 23.37], [-10.63, 13.34, 22.29], [-10.25, 9.06, 32.85], [-7.86, 12.6, 30.67], [-11.41, 10.21, 29.61], [-10.25, 9.06, 28.52], [-7.86, 12.6, 26.44], [-10.24, 9.08, 24.34], [-11.4, 10.26, 23.31], [-7.87, 12.65, 22.28], [-7.54, 8.32, 32.85], [-9.1, 7.91, 30.67], [-8.69, 9.47, 29.61], [-7.54, 8.32, 28.52], [-9.1, 7.91, 26.42], [-7.55, 8.33, 24.32], [-8.71, 9.49, 23.22], [-9.14, 7.91, 22.21], [-4.82, 7.58, 32.85], [-6.38, 7.16, 30.67], [-5.97, 8.73, 29.61], [-4.82, 7.58, 28.52], [-6.39, 7.16, 26.41], [-4.83, 7.54, 24.28], [-5.99, 8.73, 23.22], [-6.42, 7.21, 22.17], [-2.1, 6.84, 32.85], [-3.66, 6.42, 30.67], [-3.25, 7.99, 29.61], [-2.1, 6.84, 28.52], [-3.68, 6.43, 26.4], [-2.11, 6.82, 24.27], [-3.27, 7.96, 23.22], [-3.68, 6.35, 22.08], [-5.56, 10.3, 32.85], [-7.12, 9.88, 30.67], [-6.71, 11.45, 29.61], [-5.56, 10.3, 28.52], [-7.13, 9.88, 26.43], [-5.59, 10.29, 24.31], [-6.75, 11.46, 23.27], [-7.2, 9.89, 22.13], [-6.8, 5.6, 32.85], [-4.41, 9.14, 30.67], [-7.95, 6.76, 29.61], [-6.8, 5.6, 28.52], [-4.41, 9.14, 26.4], [-6.78, 5.59, 24.28], [-7.95, 6.78, 23.25], [-4.42, 9.16, 22.22], [-4.08, 4.86, 32.85], [-5.64, 4.45, 30.67], [-5.23, 6.01, 29.61], [-4.08, 4.86, 28.52], [-5.65, 4.45, 26.4], [-4.09, 4.86, 24.28], [-5.25, 5.98, 23.15], [-5.67, 4.39, 22.08], [-1.36, 4.12, 32.85], [-2.92, 3.71, 30.67], [-2.51, 5.27, 29.61], [-1.36, 4.12, 28.52], [-2.94, 3.73, 26.42], [-1.37, 4.12, 24.34], [-2.49, 5.25, 23.2], [-2.89, 3.67, 22.22], [1.36, 3.38, 32.85], [-0.21, 2.96, 30.67], [0.2, 4.53, 29.61], [1.36, 3.38, 28.52], [-0.23, 2.99, 26.46], [1.36, 3.38, 24.41], [0.22, 4.5, 23.32], [-0.17, 2.93, 22.27], [0.62, 6.1, 32.85], [-0.95, 5.68, 30.67], [-0.54, 7.25, 29.61], [0.62, 6.1, 28.52], [-0.97, 5.7, 26.42], [0.62, 6.1, 24.34], [-0.53, 7.23, 23.22], [-0.87, 5.63, 22.18], [-0.62, 1.4, 32.85], [1.77, 4.94, 30.67], [-1.77, 2.56, 29.61], [-0.62, 1.4, 28.52], [1.76, 4.97, 26.45], [-0.61, 1.42, 24.4], [-1.75, 2.52, 23.27], [1.79, 4.88, 22.21], [-13.71, 12.52, 32.85], [-15.28, 12.11, 30.67], [0.95, 1.81, 29.61], [-13.71, 12.52, 28.52], [-15.29, 12.13, 26.48], [-13.7, 12.54, 24.43], [0.98, 1.83, 23.33], [-15.23, 12.11, 22.34], [-11.74, 14.5, 32.85], [-13.3, 14.08, 30.67], [2.92, 3.79, 29.61], [-11.74, 14.5, 28.52], [-13.31, 14.1, 26.48], [-11.72, 14.5, 24.45], [2.95, 3.8, 23.38], [-13.25, 14.14, 22.3]], "largest_force_eV_per_A": 0.078}, "run_times": ["structure search with the learned potential PET-MAD and D3 (212 atoms): 331 s on 16 vCPUs (AMD EPYC).", "r²SCAN+rVV10 relaxation of a slab in our DFT code, 3 runs (84 to 212 atoms): 145 to 812 s each on 16 vCPUs (Intel Xeon).", "r²SCAN+rVV10 single point of a slab in our DFT code, 3 runs (84 to 212 atoms): 60 to 453 s each on 16 vCPUs (Intel Xeon)."]}